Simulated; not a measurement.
{"formula": "Rb3TlO3", "space_group": "C2/m", "property": "band gap", "method": {"name": "HSE06, without phonons or spin–orbit coupling, but for the values that name the coupling", "program": "dft", "known_error": "In our tests on 150 semiconductors to which it gave 1 to 4 eV, HSE06 missed the measured gap by 0.3 eV on average, and was up to about 1 eV too narrow in ionic ones."}, "notes": ["HSE06's band edges were sought on its k-mesh, at points where the ground state's bands lie at or near their edges, and where its own levels pointed to a narrower gap. So a place that symmetry doesn't fix is usually taken from those bands, and is only rough.", "The change that spin–orbit coupling makes to the gap is from HSE06 made self-consistent with it.", "Coordinates of k are in the reciprocal axes of the conventional cell."], "caution": "The crystal's structure or ground state is in some doubt; see the notes after the results.", "values": {"band_gap_eV": 2.74, "gap_type": "indirect, but nearly direct", "valence_top_at": "near k = (0.47, 0, −0.33)", "conduction_bottom_at": "Γ", "least_direct_gap_eV": 2.76, "least_direct_gap_at": "Γ", "band_gap_with_spin_orbit_eV": 2.75, "least_direct_gap_with_spin_orbit_eV": 2.77}, "structure": {"cell": {"a": 7.773, "b": 11.944, "c": 6.968, "beta": 100.19}, "sites": [["Rb", "4g", 0, 0.1891, 0], ["Rb", "4h", 0, 0.2524, 0.5], ["Rb", "4i", 0.3668, 0, 0.1458], ["Tl", "4i", 0.1903, 0, 0.6437], ["O", "4i", 0.0919, 0, 0.3245], ["O", "8j", 0.1886, 0.3527, 0.2261]], "relaxed_in": "r²SCAN", "starting_structure": "a guess, made by putting other elements into another crystal's structure, and relaxing or resizing it with learned potentials"}, "ground_state": {"method": "r²SCAN", "program": "dft", "energy_above_hull_meV_per_atom": 9, "band_gap_eV": 1.86, "band_gap_with_spin_orbit_eV": 1.86, "magnetic_order": "none"}, "notes_on_the_results": {"notes": ["The remaining notes are on the crystal's structure and ground state.", "The crystal lies 9 meV per atom above another structure of this formula, one from the Materials Project in space group P2_1/c."]}, "run_times": {"this_property": ["HSE06 single point with band energies, 2 runs (14 atoms): 25 s (18 k-points, bands at 2 k-points) and 26 s (30 k-points, bands at 5 k-points) on 16 vCPUs (Intel Xeon).", "HSE06+SOC single point with band energies (14 atoms, 18 k-points, bands at 2 k-points): 2.2 min on 16 vCPUs (Intel Xeon).", "Together these used 50 vCPU-minutes."]}}